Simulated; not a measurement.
{"formula": "HgZnTe2", "space_group": "R3m", "property": "lattice thermal conductivity", "of": {"temperature_K": 300}, "method": {"name": "the phonons' Boltzmann equation with three-phonon, four-phonon and isotope scattering, and wave-like tunnelling between branches, on forces from r²SCAN+rVV10", "program": "The DFT code, phono3py 4.13 and FourPhonon 1.3, with our own scripts for the force constants", "known_error": "In our test of r²SCAN near 300 K on 7 crystals with such strongly damped phonons, it was typically a factor of 1.4 from the measured value, and mostly too low."}, "notes": ["Hg and Zn are ordered here on sites with like surroundings, over which a real sample may mix them at random. The conductivity is the ordered model's. Scattering by disorder is left out, so the disordered alloy's may be several times lower, above all where it mixes unlike masses.", "The conductivity is a mean over directions, for the perfect lattice as it is at 0 K, whether or not that survives to this temperature.", "The force constants were fitted to the forces in 150 randomly displaced supercells, with Born charges found by perturbation theory with r²SCAN.", "The strongest bonds set the cubic forces' share, which says little of a loosely held atom.", "The carriers' medians are weighted by the heat that each mode carries, and that of the free path needn't be the product of the other two. These medians follow whichever modes still carry the heat, so more scattering can raise them.", "Branches are counted from the lowest at each wavevector.", "The phonons' mesh has 3,249 wavevectors, and a listed mode's share of the heat is that of all its equivalent wavevectors together. The modes nearest Γ also stand for the longer waves that the mesh misses, so their shares, and those of the lowest frequencies, depend on the mesh. The four-phonon rates are sampled at random, so the lifetime and share of a mode that is scattered mostly that way can be far off.", "Tunnelling between branches is in the conductivity, and is left out of the shares of the heat and of the medians.", "An element's sites are numbered in the order in which the structure lists them.", "Wavevectors q are in the reciprocal axes of the conventional cell.", "The values leave out spin–orbit coupling.", "The remaining notes are on the crystal's structure and ground state.", "The ground state's two gaps alone don't show whether spin–orbit coupling has inverted the bands.", "With spin–orbit coupling a gap in r²SCAN+rVV10 is usually too narrow, unless the bands are inverted, so it needn't be nearer the real one than the gap without."], "caution": "Some of these results are doubtful; see the notes after them.", "values": {"conductivity_W_per_m_K": 1.5, "conductivity_by_axis_W_per_m_K": {"a": 1.7, "b": 1.7, "c": 1.0}, "isotopically_pure_conductivity_W_per_m_K": 1.5, "conductivity_in_100_nm_grains_W_per_m_K": 1.1, "conductivity_by_axis_within_one_100_nm_grain_W_per_m_K": {"a": 1.3, "b": 1.3, "c": 0.66}, "frequency_below_which_heat_is_carried_in_100_nm_grains_cm-1": {"50%": 50, "90%": 86}, "percent_of_heat_by_the_lowest_three_branches_in_100_nm_grains": 37, "lattice_thermal_diffusivity_mm2_per_s": 1.1, "isochoric_heat_capacity_MJ_per_m3_K": 1.29, "heat_carriers": {"median_free_path_nm": 13, "median_speed_km_per_s": 1.5, "median_lifetime_ps": 6.7, "percent_of_heat_capacity_that_carries_half_the_heat": 2.0}, "frequency_below_which_heat_is_carried_cm-1": {"50%": 39, "90%": 81}, "percent_of_heat_by_frequency_cm-1": {"0 to 10": 14, "10 to 20": 19, "20 to 30": 11, "30 to 40": 7, "40 to 50": 9, "50 to 60": 13, "60 to 70": 10, "70 to 80": 7, "80 to 90": 4, "90 to 100": 3, "over 100": 3}, "percent_of_heat_by_branch": {"1": 15, "2": 20, "3": 15, "4": 18, "5": 28, "6": 2, "7 to 12": 2}, "modes_that_carry_the_most_heat": [{"branch": 2, "at": "q = (1/19, 0, 0)", "equivalent_wavevectors": 6, "frequency_cm-1": 7, "speed_km_per_s": 1.8, "lifetime_ps": 280, "percent_of_heat": 6.4}, {"branch": 1, "at": "q = (1/19, 0, 0)", "equivalent_wavevectors": 6, "frequency_cm-1": 7, "speed_km_per_s": 1.5, "lifetime_ps": 210, "percent_of_heat": 3.6}, {"branch": 3, "at": "q = (1/19, 0, 0)", "equivalent_wavevectors": 6, "frequency_cm-1": 15, "speed_km_per_s": 3.1, "lifetime_ps": 50, "percent_of_heat": 3.5}, {"branch": 3, "at": "q = (0, 0, 1/3)", "equivalent_wavevectors": 2, "frequency_cm-1": 18, "speed_km_per_s": 3.5, "lifetime_ps": 42, "percent_of_heat": 1.6}, {"branch": 3, "at": "q = (1/19, 0, 1/3)", "equivalent_wavevectors": 6, "frequency_cm-1": 21, "speed_km_per_s": 2.9, "lifetime_ps": 26, "percent_of_heat": 1.6}, {"branch": 1, "at": "q = (1/19, 0, 1/3)", "equivalent_wavevectors": 6, "frequency_cm-1": 10, "speed_km_per_s": 1.5, "lifetime_ps": 85, "percent_of_heat": 1.4}, {"branch": 2, "at": "q = (0, 0, 1/3)", "equivalent_wavevectors": 2, "frequency_cm-1": 7, "speed_km_per_s": 1.3, "lifetime_ps": 240, "percent_of_heat": 1.3}, {"branch": 1, "at": "q = (0, 0, 1/3)", "equivalent_wavevectors": 2, "frequency_cm-1": 7, "speed_km_per_s": 1.3, "lifetime_ps": 240, "percent_of_heat": 1.3}], "heat_capacity_weighted_anharmonic_linewidth_percent_of_frequency": 5.2, "cubic_forces_at_classical_thermal_displacements_percent_of_harmonic": 24, "four_phonon_percent_of_heat_carrying_phonons_scattering": 33, "tunnelling_percent_of_conductivity": 5}, "structure": {"cell": {"a": 4.449, "c": 21.911}, "sites": [["Hg", "3a", 0, 0, 0], ["Zn", "3a", 0, 0, 0.4967], ["Te", "3a", 0, 0, 0.1277], ["Te", "3a", 0, 0, 0.6167]], "relaxed_in": "r²SCAN+rVV10", "starting_structure": "a calculated one from the Alexandria database"}, "ground_state": {"method": "r²SCAN+rVV10", "program": "dft", "energy_above_hull_meV_per_atom": 22, "magnetic_order": "none"}, "notes_on_the_results": {"notes": ["The conductivity would be 56% higher without four-phonon scattering, and 2% lower in the relaxation-time approximation.", "Our own correction for the longest sound waves, which phono3py's mesh samples poorly, gives 10% of the conductivity.", "The grains' walls are taken to scatter every phonon. The conductivity in grains includes 0.07 W/(m K) of tunnelling, which was calculated again with the walls' scattering added to the modes' widths. The values by axis within one grain include tunnelling.", "Tunnelling isn't calculated again for the mean values without four-phonon scattering and with one isotope of each element, but is held at 0.07 W/(m K).", "By the fitted force constants, the lowest optical mode at Γ is 25 cm⁻¹, moving the atoms mostly perpendicular to c, with 47% of its kinetic energy on Te (39% on Te1), 30% on Hg and 23% on Zn; and the lowest mode of the waves that double the cell, at q = (0, 1/2, 1), is 11 cm⁻¹, moving the atoms mostly perpendicular to c, with 74% of its kinetic energy on Hg and 26% on Te (26% on Te2). Under 40 cm⁻¹ the fit can be off by tens of cm⁻¹, and can hide a weak instability. A mode can be low because its atoms are heavy, so these shares needn't show which atom is held most loosely.", "At 300 K its phonons are strongly damped. Heat then also shifts their frequencies, which is left out, and can change the value by a third or more.", "A separate calculation of its harmonic spectrum, by frozen waves, found no imaginary mode at its own wavevectors.", "The remaining notes are on the crystal's structure and ground state.", "Another structure of this formula, one built by analogy in space group I-42d, lies 19 meV per atom below the crystal.", "In r²SCAN+rVV10, a gap as narrow as this crystal's is often half the real one, or less."]}, "run_times": {"this_property": ["Drawing of randomly displaced supercells: 1 s on 4 vCPUs (AMD EPYC).", "r²SCAN+rVV10 single point, 154 runs: from 7 s (16 atoms, 3×3×3 k-mesh) to 52 s (32 atoms, 60 k-points) on 16 vCPUs (AMD EPYC), summing to 50 min.", "r²SCAN DFPT permittivity and Born charges with their ground state (4 atoms, 338 k-points, further k-points of its own for the field's response): 47 s on 16 vCPUs (AMD EPYC).", "phono3py and FourPhonon, phonon Boltzmann transport with three-phonon scattering and randomly sampled four-phonon processes, after a fit of force constants to given forces (4 atoms, 3,249 three-phonon q-points): 3.0 min on 16 vCPUs (AMD EPYC).", "Together these used 14 vCPU-hours."]}}